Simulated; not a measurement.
{"formula": "Sr3O(CO4)", "space_group": "I4/mcm", "property": "point defect", "of": {"defect": "Cl on O's site", "site": ["O", "16l", 0.1182, 0.6182, 0.3328]}, "method": {"name": "HSE06 supercell at one k-point, with the atoms held where r²SCAN left them after a search in PBEsol, and corrected for its size", "program": "VASP 6.6.1, with our DFT code for the band gap and the permittivities, and pydefect 0.10.1 for the correction"}, "notes": ["Charges from +1 to −1 were calculated, in a supercell of 72 atoms whose images lie 9.6 Å apart. There, at one mean-value k-point, away from Γ, VASP relaxed eleven defect structures with PBEsol, and then, with r²SCAN, the best at each charge that the defect held. A relaxation stops, often at its first step in the second functional, once it is predicted to gain under 4 meV more in the first or 8 meV in the second, and that gain is counted. One that runs out of steps may have up to 50 meV left. The size correction (after Kumagai and Oba) uses a static permittivity of 13.6 to 17.1 by axis. Of two sites it is on the one that is lowest at a charge of +1, by 0.71 eV in PBEsol. Its other charges were started only there, and on another site its levels may differ.", "Only the nearest neighbours are listed, so longer bonds may be left out.", "The remaining notes are on the crystal's structure and ground state.", "The gap in r²SCAN is typically 20 to 30% too narrow, by our tests."], "caution": "Some of these results are doubtful; see the notes after them.", "values": {"host_band_gap_eV": 6.58, "stable_charges": [1, 0, -1], "transition_levels": [{"charges": "+1/0", "above_valence_band_eV": 4.55, "below_conduction_band_eV": 2.03}, {"charges": "0/-1", "above_valence_band_eV": 4.6, "below_conduction_band_eV": 1.98}]}, "structure": {"cell": {"a": 6.816, "c": 10.023}, "sites": [["Sr", "4a", 0, 0, 0.25], ["Sr", "8h", 0.1814, 0.6814, 0], ["C", "4b", 0, 0.5, 0.25], ["O", "4c", 0, 0, 0], ["O", "16l", 0.1182, 0.6182, 0.3328]], "relaxed_in": "r²SCAN", "starting_structure": "a guess, made by putting other elements into a known structure and scaling its cell"}, "ground_state": {"method": "r²SCAN", "program": "our DFT code", "energy_above_hull_meV_per_atom": 71, "magnetic_order": "none"}, "notes_on_the_results": {"notes": ["VASP then ran HSE06 on three of the defect's structures and on the perfect cell, with the atoms held. Those are the states that were stable in r²SCAN or might become so, and the hybrid hasn't tested any other charge. The valence-band top is the perfect cell's highest level, moved by r²SCAN's step from its k-point to the true top, and the gap of 6.6 eV is HSE06's by our DFT code.", "As the Fermi level rises through the gap, the defect's charge goes from +1 to 0, then −1. (+1/0) lies 4.55 eV above the valence-band top and 2.03 eV below the conduction-band bottom. (0/−1) lies 4.60 eV above the valence-band top and 1.98 eV below the conduction-band bottom.", "Counting from the valence-band top, the study from r²SCAN's energies, in the same gap, has (+1/0) at 4.42 eV; (0/−1) at 4.55 eV.", "At a charge of +1, it has 1 C at 2.50 Å, 6 Sr at 2.63 to 3.05 Å and 4 O at 2.80 to 2.86 Å, where O had 1 C at 1.41 Å, 3 O at 2.28 to 2.31 Å and 5 Sr at 2.56 to 2.85 Å, and lies 0.5 Å off the site, and one C atom has moved 0.8 Å away from the defect's site. At a charge of 0, with one unpaired electron and 52% of the atoms' spin on one C, it has 6 Sr at 2.63 to 3.08 Å, 1 C at 2.67 Å and 6 O at 2.77 to 3.18 Å, where O had 1 C at 1.41 Å, 5 O at 2.28 to 3.20 Å and 5 Sr at 2.56 to 2.85 Å, and lies 0.5 Å off the site, and one C atom has moved 0.9 Å away from the defect's site. At a charge of −1, it has 6 Sr at 2.59 to 3.15 Å, 6 O at 2.73 to 3.15 Å and 1 C at 2.83 Å, where O had 1 C at 1.41 Å, 5 O at 2.28 to 3.20 Å and 5 Sr at 2.56 to 2.85 Å, and lies 0.4 Å off the site, and one C atom has moved 1.0 Å away from the defect's site.", "The charge 0 is stable by only 0.02 eV, which is within this method's error, so it may not be stable at all. HSE06 often makes so wide a gap too narrow, by a few tenths of an eV or, in the widest, by over 2 eV, so levels may lie further from one edge or both than is given, and one just inside the true gap may be missed."], "on_the_method": {"known_error": "Twenty donors' levels were 0.13 eV from measured ones on average, but the eight deeper than 0.1 eV were 0.3 off and the worst 1.2."}}, "run_times": {"this_property": ["Our DFT code, r²SCAN single point (18 atoms, 75 k-points): 6 s on 4 vCPUs (Intel Xeon).", "Our DFT code, HSE06 single point with band energies (18 atoms, 3×3×3 k-mesh, bands at 2 k-points): 27 s on 16 vCPUs (AMD EPYC).", "Our DFT code, r²SCAN single point with band energies (18 atoms, 75 k-points, bands at 4 k-points): 13 s on 4 vCPUs (Intel Xeon).", "Our DFT code, r²SCAN DFPT Γ-point phonons, permittivity and Born charges with their ground state (18 atoms, 75 k-points, further k-points of its own for the field's response): 41 s on 16 vCPUs (Intel Xeon).", "pydefect, finite-size charge corrections, 12 runs: 2 to 3 s each on 4 vCPUs (AMD EPYC), summing to 27 s.", "Its runs, timed or not, include those on the perfect crystal, and the semilocal search for the defect's structures."]}}